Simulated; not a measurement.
{"formula": "Zn3In2Se6", "space_group": "P3m1", "property": "refractive index and optical absorption", "method": {"name": "r²SCAN+rVV10 by independent particles, moved to HSE06's gap, without excitons, local fields, phonons or spin–orbit coupling", "program": "dft"}, "caution": "Some of these results are doubtful; see the notes after them.", "structure": {"cell": {"a": 4.026, "c": 19.247}, "sites": [["Zn", "1a", 0, 0, 0], ["Zn", "1a", 0, 0, 0.425], ["Zn", "1b", "1/3", "2/3", 0.5925], ["In", "1b", "1/3", "2/3", 0.1822], ["In", "1c", "2/3", "1/3", 0.7972], ["Se", "1a", 0, 0, 0.2417], ["Se", "1a", 0, 0, 0.5571], ["Se", "1a", 0, 0, 0.8771], ["Se", "1b", "1/3", "2/3", 0.0455], ["Se", "1b", "1/3", "2/3", 0.3856], ["Se", "1b", "1/3", "2/3", 0.7243]], "relaxed_in": "r²SCAN+rVV10", "starting_structure": "a calculated one from the Alexandria database"}, "values": {"refractive_index_at_589_nm": null, "onset_of_direct_absorption_at_1_per_μm_eV": null}, "ground_state": {"method": "r²SCAN+rVV10", "program": "dft", "energy_above_hull_meV_per_atom": 66, "magnetic_order": "none"}, "notes_on_the_results": {"notes": ["The unshifted direct gap is under 0.15 eV. The dipoles grow as one over that gap, and a shift doesn't shrink them, so the absorption near the edge can be far too high. So none of the figures in these notes is given as a value.", "Optical spectrum by independent particles, in the DFT code with r²SCAN+rVV10, without excitons, local fields, phonons or spin–orbit coupling. Every transition is moved up by 0.35 eV, which makes the least direct gap 0.40 eV, as in HSE06. That is also its band gap.", "The transition across r²SCAN+rVV10's least direct gap, at Γ, is allowed: its Kane energy 2|p|²/m is 1.35 eV, as a mean over polarisations (2.0 across c and 0.00 along c). That is summed over the 2 transitions within about 0.03 eV of the lowest.", "Averaged over polarisations, absorption reaches 1 per μm (10⁴ cm⁻¹) at 0.40 eV, which is at the band gap of 0.40 eV, and 10 per μm at 1.79 eV. At 589 nm (2.10 eV) it is 10 per μm.", "Some polarisation reaches 1 per μm at 0.40 eV, and at 1.18 eV all of them do, a spread of 0.78 eV. By axis, it is first reached at 0.40 eV across c and 1.18 eV along c. In between, the strongest absorption falls back to 1.8 per μm, at 1.17 eV.", "Up to 7 eV, the mean ε₂, smoothed by 0.1 eV, has peaks of 2.1 at 0.5 eV, 4.8 at 1.9 eV, 9.5 at 5.2 eV and 12 at 5.9 eV.", "With the ions held, the mean permittivity is 9.41 in the static limit, for a long-wave index of 3.07 and a birefringence of 0.060. At 589 nm the mean refractive index is 2.67 (2.58 across c and 2.83 along c), with a birefringence of 0.250. That photon's energy lies above the direct gap, so the index there is the real part of a complex one, and can change fast with the wavelength. The mean index doesn't rise from 656 nm to 486, where it is 3.36 and 2.85, so it has no Abbe number.", "Sunlight (AM1.5G) offers 66.9 mA/cm² above the band gap of 0.40 eV, of which a film 500 nm thick on a mirror, with no reflection at its front, absorbs 60.6. With only the radiative loss of a perfect absorber with that gap, the film's efficiency would be 8.8%.", "The shift exceeds the gap that it corrects, so the strength of the absorption near the edge is uncertain. Local fields would lower the index and the absorption most for light polarised perpendicular to its layers.", "The remaining notes are on the crystal's structure and ground state.", "In r²SCAN+rVV10, a gap as narrow as this crystal's is often half the real one, or less."], "on_the_method": {"known_error": "Our tests don't cover a spectrum that fails its checks."}}, "run_times": {"this_property": ["HSE06 single point with band energies, 2 runs (11 atoms, 98 k-points): 64 s (bands at 2 k-points) and 76 s (bands at 4 k-points) on 16 vCPUs (AMD EPYC).", "r²SCAN+rVV10 single point with independent-particle optics (11 atoms, 288 k-points, 129 bands, k·p interpolation between the k-points): 1.7 min on 4 vCPUs (AMD EPYC).", "r²SCAN+rVV10 single point with independent-particle optics (11 atoms, 288 k-points, 1 k-point for the optics, 15 empty bands): 76 s on 4 vCPUs (AMD EPYC).", "Together these used 49 vCPU-minutes."]}}